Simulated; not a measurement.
{"material": "Hf on AlGaN₂(000-1)", "family": "contacts to nitride semiconductors", "design": {"semiconductor": "AlGaN2", "face": "(000-1)", "contact": "Hf"}, "name": "Hf on AlGaN₂(000-1)", "semiconductor": "AlGaN2", "semiconductor_face": "(000-1)", "contact": "Hf", "contact_structure": "hcp", "contact_space_group": "P6_3/mmc", "spin": "none, so any magnetic order is left out", "terminating_element": null, "segregated_element": null, "method": "Periodic cells of alternating semiconductor and contact, each with two interfaces and its own orientation of the contact, which takes the strain. The learned potential PET-MAD chose each cell's endings and arrangement. Our DFT code then relaxed all but the semiconductor's middle in r²SCAN (PAW, 480 eV). A barrier joins r²SCAN's Fermi level to the bulk's HSE06 band edges through the electrostatic potential in that middle, with spin–orbit coupling in the valence edge. It is the named face's, and the interface energy is the mean of that face's and the opposite one's. The interface energy is against the bulk semiconductor and the strained contact, whose strain energy is the learned potential's, at the chemical potentials given, which are in the middle of any range that is left free, and against the pure element for any added atoms. That with no reservoir has each cell at the potentials that favour it least, of those that the two crystals allow with the difference between the two mixed elements held as given. A relaxation has settled once its forces are under 0.12 eV/Å and the next step promises under 0.03 eV, or once they are under 0.35 eV/Å and two steps have gained under 0.03 eV.", "check_against_measurements": {"summary": "This method failed its comparison with measurements on such contacts. Against published electron barriers of 13 contacts on GaN and AlN, it was 1.16 eV off (root mean square), though studies of n-type and p-type layers differ by more than that among themselves. Within one study, the difference between two contacts was 1.00 eV off, which is worse than the 0.42 eV of predicting none. AlGaN₂, BN, most compounds and interface energies are unchecked. That comparison came before the search was made to favour stoichiometric faces, and a rerun of most of its cases was still worse than predicting none. The calculated gaps of GaN and AlN are 3.15 and 5.61 eV, against a measured 3.43 (Liu et al., MRS Proceedings) and 6.02 (Physical Review B 82, 075208, 2010). So these values are this method's, and aren't known to be a real contact's.", "properties": {}}, "notes": ["across this face the ordered alloy is a stack of pure planes, and each face is tried with only three of its four endings, so which parent compound's layer the contact meets, and a surplus of up to a plane, needn't be a preference", "on this polar face the barrier is rough, as the potential's slope in the semiconductor's middle is followed in a straight line to the face", "every interface is clean and at 0 K; the search lets the outer 3 to 4 Å of each crystal mix, which for a reactive metal can take up most or all of the contact, as that may be only 11 Å thick", "the search is short and can miss the lowest arrangement, and the barriers have no image lowering or band bending", "the k-mesh is shifted to leave out the zone's centre, so states at a band's very edge aren't sampled; a negative barrier means that the Fermi level lies in the band, and its size is rough", "VASP supplied the band edges' small steps from the k-mesh to the true extrema, and the spin–orbit shift", "the two mixed elements' chemical potentials differ as the energies of formation of AlN and GaN do, or as nearly as the contact allows", "in choosing the cells, any more or less N than a stoichiometric face has was priced at whichever end of the semiconductor's range of chemical potentials favours it least", "AlGaN₂ is an ordered crystal, which stands for the alloy with equal parts", "the search could add or remove outer atoms, so the element that meets the contact needn't be the one that usually ends this face"], "caution": "Some of these results are doubtful; see the notes after them.", "electron_barrier_eV": 0.13, "hole_barrier_eV": 4.05, "hse06_band_gap_eV": 4.18, "interface_energy_J_per_m2": -1.93, "interface_energy_with_no_reservoir_J_per_m2": -1.15, "values_are": "means over the cells", "cells_without_a_result": 0, "barrier_standard_error_eV": 0.27, "barrier_standard_error_is": "from the 0.27 eV by which such a contact's cells usually scatter", "chemical_potentials_against_the_elements_eV": {"Al": -2.6, "Ga": -0.65, "N": -0.65, "Hf": 0.0}, "cells": [{"contact_face": "(0001)", "contact_strains_percent": [-1.7, -1.7], "area_angstrom2": 60.0, "formula": "Al28Ga28Hf41N65", "electron_barrier_eV": 0.13, "hole_barrier_eV": 4.05, "interface_energy_J_per_m2": -1.93, "rough_electron_barrier_at_the_opposite_face_eV": 2.2, "k_mesh": [4, 4, 1], "largest_force_eV_per_angstrom": 0.069, "relaxation_settled": true, "thickest_mixed_layer_angstrom": 1.6, "contact_atoms": 41, "contact_atoms_over_3.6_angstrom_from_the_semiconductors": 18, "structure_from_the_learned_potential": {"lattice_angstrom": [[6.291, 5.448, 0.0], [-7.864, 2.724, 0.0], [2.649, -1.885, 36.387]], "species": ["Hf", "Hf", "Hf", "Hf", "Hf", "Hf", "Hf", "Hf", "Hf", "Hf", "Hf", "Hf", "Hf", "N", "N", "N", "N", "N", "N", "N", "Hf", "Ga", "Ga", "Ga", "Ga", "N", "N", "N", "N", "N", "N", "N", "Ga", "Ga", "Ga", "Al", "Al", "Al", "Al", "Al", "Al", "Al", "N", "N", "N", "N", "N", "N", "N", "Ga", "Ga", "Ga", "Ga", "Ga", "Ga", "Ga", "N", "N", "N", "N", "N", "N", "N", "Al", "Al", "Al", "Al", "Al", "Al", "Al", "N", "N", "N", "N", "N", "N", "N", "Ga", "Ga", "Ga", "Ga", "Ga", "Ga", "Ga", "N", "N", "N", "N", "N", "N", "N", "Al", "Al", "Al", "Al", "Al", "Al", "Al", "N", "N", "N", "N", "N", "N", "N", "Ga", "Ga", "Ga", "Ga", "Ga", "Ga", "Ga", "N", "N", "N", "N", "N", "N", "N", "Al", "Al", "Al", "Al", "Al", "Al", "Al", "N", "N", "N", "N", "N", "N", "N", "Hf", "Hf", "Hf", "Hf", "Hf", "Hf", "N", "N", "Hf", "Hf", "Hf", "Hf", "Hf", "Hf", "Hf", "Hf", "Hf", "Hf", "Hf", "Hf", "Hf", "Hf", "Hf", "Hf", "Hf", "Hf", "Hf", "Hf", "Hf"], "cartesian_positions_angstrom": [[-4.464, 2.401, -13.898], [-1.461, 3.369, -13.947], [-3.912, 5.538, -13.67], [-1.018, 6.517, -13.896], [4.376, 5.854, -13.778], [1.051, 1.512, -13.946], [1.334, 4.761, -12.756], [-1.736, 4.691, -11.266], [-3.147, 1.903, -11.176], [-4.87, 4.636, -10.92], [-0.087, 7.358, -11.199], [-0.138, 1.808, -11.223], [4.537, 4.56, -10.912], [0.154, 3.805, -11.014], [1.55, 6.149, -10.824], [3.01, 3.676, -9.756], [-3.208, 3.691, -10.043], [-1.578, 6.371, -10.026], [-1.666, 0.992, -9.976], [-6.438, 3.667, -10.006], [1.227, 4.654, -9.62], [-3.141, 3.654, -8.113], [-1.582, 6.386, -8.088], [-1.57, 0.896, -8.06], [-6.341, 3.628, -8.076], [0.03, 5.445, -7.415], [3.198, 5.422, -7.262], [1.602, 2.684, -7.265], [-0.007, -0.002, -7.337], [-3.057, 5.412, -7.298], [-1.691, 2.664, -7.278], [-4.728, 2.843, -7.307], [-0.07, 3.529, -7.349], [1.652, 6.459, -7.401], [3.235, 3.57, -7.836], [-4.727, 2.813, -5.364], [-3.105, 5.436, -5.393], [-1.661, 2.673, -5.349], [-0.028, 5.481, -5.356], [-0.0, 0.004, -5.426], [1.617, 2.691, -5.34], [3.202, 5.411, -5.341], [-6.309, 3.628, -4.818], [3.169, 3.61, -4.832], [-3.154, 3.643, -4.808], [-1.564, 6.369, -4.842], [-1.562, 0.892, -4.814], [-0.02, 3.626, -4.96], [1.583, 6.374, -4.948], [-6.291, 3.632, -2.846], [3.145, 3.632, -2.846], [-3.145, 3.632, -2.846], [-1.573, 6.356, -2.846], [-1.573, 0.908, -2.846], [0.0, 3.632, -2.846], [1.573, 6.356, -2.846], [-4.718, 2.724, -2.178], [-3.145, 5.448, -2.178], [-1.573, 2.724, -2.178], [0.0, 5.448, -2.178], [0.0, 0.0, -2.178], [1.573, 2.724, -2.178], [3.145, 5.448, -2.178], [-4.718, 2.724, -0.286], [-3.145, 5.448, -0.286], [-1.573, 2.724, -0.286], [0.0, 5.448, -0.286], [0.0, 0.0, -0.286], [1.573, 2.724, -0.286], [3.145, 5.448, -0.286], [-6.291, 3.632, 0.286], [3.145, 3.632, 0.286], [-3.145, 3.632, 0.286], [-1.573, 6.356, 0.286], [-1.573, 0.908, 0.286], [0.0, 3.632, 0.286], [1.573, 6.356, 0.286], [-6.291, 3.632, 2.252], [3.145, 3.632, 2.252], [-3.145, 3.632, 2.252], [-1.573, 6.356, 2.252], [-1.573, 0.908, 2.252], [0.0, 3.632, 2.252], [1.573, 6.356, 2.252], [-4.718, 2.724, 2.919], [-3.145, 5.448, 2.919], [-1.573, 2.724, 2.919], [0.0, 5.448, 2.919], [0.0, 0.0, 2.919], [1.573, 2.724, 2.919], [3.145, 5.448, 2.919], [-4.714, 2.728, 4.796], [-3.145, 5.448, 4.796], [-1.57, 2.725, 4.797], [-0.003, 5.448, 4.796], [0.001, 0.002, 4.795], [1.573, 2.724, 4.796], [3.148, 5.446, 4.797], [-6.29, 3.632, 5.4], [3.145, 3.626, 5.406], [-3.14, 3.635, 5.407], [-1.578, 6.359, 5.403], [-1.572, 0.908, 5.4], [0.001, 3.631, 5.405], [1.572, 6.357, 5.386], [1.568, 6.36, 7.31], [-6.288, 3.637, 7.332], [-1.574, 0.909, 7.334], [-1.584, 6.371, 7.336], [3.141, 3.617, 7.341], [0.0, 3.631, 7.341], [-3.131, 3.637, 7.344], [3.132, 5.44, 8.01], [-0.009, 5.463, 8.017], [-4.708, 2.724, 8.024], [0.003, 0.013, 8.052], [-1.568, 2.719, 8.059], [1.568, 2.72, 8.063], [-3.143, 5.452, 8.075], [3.123, 5.446, 9.842], [-0.015, 5.465, 9.852], [-4.718, 2.719, 9.859], [0.018, 0.079, 9.904], [-1.517, 2.674, 9.913], [1.529, 2.688, 9.921], [-3.13, 5.461, 9.927], [-1.621, 0.852, 10.548], [-0.003, 3.684, 10.548], [1.562, 6.356, 10.567], [-6.233, 3.614, 10.594], [3.128, 3.632, 10.617], [-1.573, 6.414, 10.621], [-3.124, 3.622, 10.614], [4.667, 4.688, 12.278], [1.575, 4.54, 12.273], [-0.092, 7.13, 12.295], [-3.209, 1.899, 12.299], [-4.68, 4.468, 12.327], [-1.402, 4.326, 12.362], [0.327, 3.463, 13.543], [-1.517, 8.106, 13.52], [-0.645, 1.774, 14.314], [-3.129, 3.734, 14.868], [2.259, 3.056, 14.879], [2.76, 6.08, 14.887], [-5.993, 2.736, 14.951], [-2.471, 6.757, 14.994], [-0.066, 4.972, 15.025], [-4.202, 2.378, 17.459], [4.631, 5.879, 17.343], [-1.302, 3.522, 17.442], [-0.809, 6.646, 17.51], [1.148, 1.654, 17.37], [1.691, 4.692, 17.499], [-3.749, 5.461, 17.521], [-3.037, 3.842, 20.063], [-0.619, 1.872, 19.979], [-0.142, 4.951, 20.02], [-6.018, 2.619, 19.961], [2.353, 2.957, 20.04], [2.779, 6.144, 19.936], [-2.673, 6.919, 20.067]]}, "structure_relaxed_in_r2scan": {"lattice_angstrom": [[6.291, 5.448, 0.0], [-7.864, 2.724, 0.0], [1.728, -1.696, 36.097]], "species": ["Hf", "Hf", "Hf", "Hf", "Hf", "Hf", "Hf", "Hf", "Hf", "Hf", "Hf", "Hf", "Hf", "N", "N", "N", "N", "N", "N", "N", "Hf", "Ga", "Ga", "Ga", "Ga", "N", "N", "N", "N", "N", "N", "N", "Ga", "Ga", "Ga", "Al", "Al", "Al", "Al", "Al", "Al", "Al", "N", "N", "N", "N", "N", "N", "N", "Ga", "Ga", "Ga", "Ga", "Ga", "Ga", "Ga", "N", "N", "N", "N", "N", "N", "N", "Al", "Al", "Al", "Al", "Al", "Al", "Al", "N", "N", "N", "N", "N", "N", "N", "Ga", "Ga", "Ga", "Ga", "Ga", "Ga", "Ga", "N", "N", "N", "N", "N", "N", "N", "Al", "Al", "Al", "Al", "Al", "Al", "Al", "N", "N", "N", "N", "N", "N", "N", "Ga", "Ga", "Ga", "Ga", "Ga", "Ga", "Ga", "N", "N", "N", "N", "N", "N", "N", "Al", "Al", "Al", "Al", "Al", "Al", "Al", "N", "N", "N", "N", "N", "N", "N", "Hf", "Hf", "Hf", "Hf", "Hf", "Hf", "N", "N", "Hf", "Hf", "Hf", "Hf", "Hf", "Hf", "Hf", "Hf", "Hf", "Hf", "Hf", "Hf", "Hf", "Hf", "Hf", "Hf", "Hf", "Hf", "Hf", "Hf", "Hf"], "cartesian_positions_angstrom": [[-3.488, 2.192, -13.509], [-0.505, 3.311, -13.537], [-2.976, 5.305, -13.632], [-0.046, 6.28, -13.714], [5.416, 5.563, -13.595], [1.898, 1.368, -13.657], [2.441, 4.495, -13.471], [-1.845, 4.519, -10.943], [-3.362, 1.711, -10.571], [-4.892, 4.72, -10.912], [-0.09, 7.378, -11.032], [-0.069, 1.798, -10.937], [4.708, 4.542, -10.773], [1.388, 2.962, -12.212], [1.626, 6.193, -12.133], [2.972, 3.814, -9.875], [-3.311, 3.595, -9.851], [-1.502, 6.297, -9.914], [-1.652, 0.939, -9.817], [-6.336, 3.623, -9.862], [1.191, 4.533, -10.737], [-3.2, 3.64, -7.895], [-1.58, 6.356, -7.932], [-1.62, 0.936, -7.861], [-6.325, 3.646, -7.919], [-0.023, 5.453, -7.285], [3.088, 5.479, -7.244], [1.516, 2.739, -7.274], [-0.039, 0.003, -7.271], [-3.19, 5.478, -7.293], [-1.596, 2.764, -7.27], [-4.768, 2.723, -7.257], [-0.044, 3.65, -8.13], [1.517, 6.369, -8.089], [3.074, 3.677, -7.895], [-4.748, 2.722, -5.382], [-3.173, 5.461, -5.39], [-1.584, 2.749, -5.387], [-0.013, 5.45, -5.404], [-0.023, 0.003, -5.38], [1.536, 2.735, -5.391], [3.108, 5.467, -5.372], [-6.317, 3.64, -4.795], [3.12, 3.641, -4.8], [-3.169, 3.643, -4.802], [-1.593, 6.358, -4.803], [-1.593, 0.922, -4.8], [-0.019, 3.645, -4.788], [1.544, 6.364, -4.784], [-6.291, 3.632, -2.846], [3.145, 3.632, -2.846], [-3.145, 3.632, -2.846], [-1.573, 6.356, -2.846], [-1.573, 0.908, -2.846], [0.0, 3.632, -2.846], [1.573, 6.356, -2.846], [-4.718, 2.724, -2.178], [-3.145, 5.448, -2.178], [-1.573, 2.724, -2.178], [0.0, 5.448, -2.178], [0.0, 0.0, -2.178], [1.573, 2.724, -2.178], [3.145, 5.448, -2.178], [-4.718, 2.724, -0.286], [-3.145, 5.448, -0.286], [-1.573, 2.724, -0.286], [0.0, 5.448, -0.286], [0.0, 0.0, -0.286], [1.573, 2.724, -0.286], [3.145, 5.448, -0.286], [-6.291, 3.632, 0.286], [3.145, 3.632, 0.286], [-3.145, 3.632, 0.286], [-1.573, 6.356, 0.286], [-1.573, 0.908, 0.286], [0.0, 3.632, 0.286], [1.573, 6.356, 0.286], [-6.291, 3.632, 2.252], [3.145, 3.632, 2.252], [-3.145, 3.632, 2.252], [-1.573, 6.356, 2.252], [-1.573, 0.908, 2.252], [0.0, 3.632, 2.252], [1.573, 6.356, 2.252], [-4.718, 2.724, 2.919], [-3.145, 5.448, 2.919], [-1.573, 2.724, 2.919], [0.0, 5.448, 2.919], [0.0, 0.0, 2.919], [1.573, 2.724, 2.919], [3.145, 5.448, 2.919], [-4.712, 2.727, 4.805], [-3.143, 5.446, 4.804], [-1.569, 2.725, 4.806], [-0.001, 5.447, 4.806], [0.002, 0.001, 4.805], [1.575, 2.723, 4.805], [3.149, 5.444, 4.806], [-6.286, 3.632, 5.389], [3.149, 3.624, 5.397], [-3.137, 3.635, 5.403], [-1.576, 6.357, 5.393], [-1.57, 0.909, 5.389], [0.004, 3.63, 5.396], [1.574, 6.357, 5.377], [1.575, 6.358, 7.321], [-6.279, 3.632, 7.341], [-1.57, 0.907, 7.341], [-1.582, 6.365, 7.346], [3.15, 3.612, 7.352], [0.005, 3.628, 7.353], [-3.121, 3.638, 7.363], [3.139, 5.436, 7.979], [-0.003, 5.46, 7.988], [-4.698, 2.722, 7.998], [0.009, 0.008, 8.009], [-1.56, 2.713, 8.04], [1.575, 2.717, 8.031], [-3.136, 5.45, 8.066], [3.132, 5.431, 9.843], [-0.005, 5.467, 9.854], [-4.703, 2.717, 9.87], [0.021, 0.064, 9.891], [-1.512, 2.66, 9.932], [1.532, 2.679, 9.921], [-3.125, 5.464, 9.964], [-1.611, 0.833, 10.497], [0.008, 3.684, 10.504], [1.582, 6.348, 10.492], [-6.24, 3.6, 10.522], [3.107, 3.633, 10.56], [-1.544, 6.421, 10.561], [-3.11, 3.611, 10.561], [4.678, 4.642, 12.257], [1.572, 4.554, 12.227], [-0.044, 7.144, 12.256], [-3.2, 1.872, 12.248], [-4.624, 4.492, 12.28], [-1.437, 4.324, 12.293], [0.329, 3.452, 13.485], [-1.477, 8.112, 13.484], [-0.639, 1.782, 14.29], [-3.142, 3.772, 14.841], [2.243, 3.056, 14.844], [2.772, 6.105, 14.906], [-5.987, 2.723, 14.929], [-2.542, 6.793, 14.992], [-0.082, 5.011, 14.966], [-4.203, 2.373, 17.435], [4.628, 5.893, 17.347], [-1.253, 3.473, 17.313], [-0.808, 6.634, 17.44], [1.169, 1.617, 17.334], [1.708, 4.681, 17.433], [-3.743, 5.452, 17.411], [-3.028, 3.815, 19.995], [-0.585, 1.846, 19.963], [-0.124, 4.945, 19.957], [-6.005, 2.628, 19.965], [2.359, 2.945, 20.015], [2.818, 6.113, 20.028], [-2.629, 6.915, 20.101]]}}], "notes_on_the_results": {"notes": ["in cell 1 one or more of the contact's atoms have at least four N neighbours, as in their nitride, which the mixed layer's thickness can miss; the barrier is that of this reacted interface", "in cell 1 the two interfaces together hold much more N than the semiconductor's formula gives, as the search could add and remove atoms; a real contact with less N to draw on could have another barrier", "at electron barriers under 0.21 eV the Fermi level is inside r²SCAN's own conduction band, whose electrons may hold the barrier up", "in its cell the two crystals have mixed, so the interface isn't abrupt: the barrier there is that of the mixed layer found, and not of the contact's own crystal and face, and the interface energy includes the heat of that reaction, as far as this thin cell and short search let it go", "the search could add or remove atoms at the chemical potentials given, as if from a reservoir, and the interface energy includes what that gained; had the two crystals been their only source, with pure elements left over or the alloy's proportions shifted, the same cells would give −1.15 J/m², or less if those elements reacted in turn"]}, "run_times": ["structure search with the learned potential PET-MAD, 2 runs (72 to 162 atoms): 230 to 618 s each on 16 vCPUs (AMD EPYC).", "r²SCAN relaxation in our DFT code (162 atoms): 343 s on 16 vCPUs (Intel Xeon).", "r²SCAN single point in our DFT code (162 atoms): 1,860 s on 16 vCPUs (AMD EPYC)."]}